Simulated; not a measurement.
{"formula": "Pd3P2S8", "space_group": "P-3m1", "property": "relaxed structure and ground state", "method": {"name": "revPBE", "program": "dft", "in_general": "The crystal is relaxed with density functional theory in a plane-wave PAW code, using revPBE, a GGA functional, with spin. DFT starts from a learned potential's guess (PET-MAD or PET-OMat) where that lies near the starting structure, and from the starting structure too where the guess goes far. A few collinear magnetic orders are tried wherever a moment survives, and the relaxation keeps the starting symmetry unless such an order lowers it. All this is at 0 K, for perfectly ordered crystals, without zero-point energy, spin–orbit coupling, a Hubbard U or long-range dispersion forces."}, "caution": "Some of these results are doubtful; see the notes after them.", "values": {"volume_Å3_per_atom": 42.79, "density_g_per_cm3": 1.9, "formation_energy_eV_per_atom": -0.337, "band_gap_eV": 1.8, "least_direct_gap_eV": 1.85, "magnetic_order": "none"}, "structure": {"cell": {"a": 7.377, "c": 11.803}, "sites": [["Pd", "3e", 0.5, 0, 0], ["P", "2d", "1/3", "2/3", 0.2007], ["S", "2d", "1/3", "2/3", 0.3628], ["S", "6i", 0.189, 0.811, 0.108]], "relaxed_in": "revPBE", "starting_structure": "a measured one from the Crystallography Open Database", "before_relaxation": {"space_group": "P-3m1", "cell": {"a": 6.836, "c": 7.239}, "sites": [["Pd", "3e", 0.5, 0, 0], ["P", "2d", "1/3", "2/3", 0.3], ["S", "2d", "1/3", "2/3", 0.58], ["S", "6i", 0.174, 0.826, 0.177]]}}, "measured": ["The calculation began from the structure of COD 1527147 (Bither et al., Journal of Solid State Chemistry 3, 300, 1971)."], "notes_on_the_results": {"notes": ["Relaxed Pd₃P₂S₈: space group P-3m1, 13 atoms in the primitive cell, 42.79 Å³ per atom, 1.90 g/cm³", "Neighbours: Pd has 4 S at 2.37 Å [PdS₄ square, angles 85 to 95°]. P has 4 S (1 at 1.91 and 3 at 2.14 Å). S1 has 1 P at 1.91 Å. S2 has 1 P at 2.14 Å and 2 Pd at 2.37 Å. The shortest Pd–Pd distance is 3.69 Å.", "The strongest bonds, judged by their lengths, form layers, and the shortest contact between those is S–S at 5.35 Å.", "DFT ends in this structure both from the starting structure and from a learned potential's guess.", "Formation energy: −0.337 eV per atom, from fcc Pd (space group Fm-3m, ferromagnetic in revPBE, unlike the real metal), black P (space group Cmce; measured enthalpies start from red P or else from white P, which lies higher) and orthorhombic S₈ (space group Fddd).", "Magnetism: no moments survive from a start with parallel spins.", "Band gap (revPBE): 1.80 eV, indirect, from L to H. At their nearest, the two edges' k-points lie 0.28 Å⁻¹ apart. The least direct gap is 1.85 eV, at H."], "on_the_method": {"caveats": ["Its layers, chains or molecules are all but unbound in this functional, so its volume probably depends on where the relaxation stopped."]}}, "run_times": {"this_calculation": ["revPBE single point, 2 runs (13 atoms, 48 k-points, spin-polarised): 12 s each on 4 vCPUs (AMD EPYC).", "revPBE relaxation, 5 runs (13 atoms): from 6 s (18 k-points, 2 steps) to 51 s (48 k-points, 19 steps) on 4 vCPUs (AMD EPYC), summing to 96 s.", "revPBE relaxation (13 atoms, 100 k-points, 2 steps): 5 s on 16 vCPUs (AMD EPYC).", "revPBE single point with band energies, 2 runs (13 atoms, 18 k-points): 7 s (bands at 11 k-points) and 9 s (bands at 25 k-points) on 4 vCPUs (AMD EPYC).", "Together these used 10 vCPU-minutes."]}}